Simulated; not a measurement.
{"material": "amorphous SiO₂/largely crystalline HfO₂ with an oxide layer of 75% Sc and 25% Ga", "family": "dipole layers between amorphous silica and largely crystalline hafnia", "design": {"dopant": "Ga", "codopant": "Sc", "share": 75}, "added_cations_1e14_per_cm2": {"Ga": 1.81, "Sc": 5.44}, "method": "Learned potentials made this structure. NEP89 quenched the two films, and PET-MAD relaxed them, and then, with every mass set to 25 u, melted the middle of the stack at 5000 K, held it at 3200 K for 4.5 ps, cooled it to 1400 K in 9 ps and then to 100 K, and relaxed it. r²SCAN at 500 eV (PAW, Γ point, dipole correction) then relaxed it for up to 12 steps, towards 0.12 eV/Å. Atoms tagged 0 stayed where the potentials put them, and those tagged 2 moved as one body. The undoped stacks' and crystalline oxides' values were calculated beforehand in the DFT code, with the same PAW files. A threshold shift is the vacuum step of a blank, which is the same stack with a layer of HfO₂, less this stack's.", "check_against_measurements": "This method missed its check: for six elements, differences between mean shifts were 0.32 V off, where 0.25 was allowed and predicting no change gives 0.44. That supports a large change's direction, and not its size. The other quantities are unchecked. No measured shift was compared for Ga. Measured with Sc alone, in other stacks: −0.05 V for a whole film of its oxide, with fixed charge taken out (Adachi et al., ECS Transactions 11(4), 157, 2007).", "limits": "There is no silicon channel, gate metal or fixed charge, and the layer was put at the interface by hand. The potentials have no explicit long-range electrostatics. PET-MAD's energies favour large dipoles more than r²SCAN's do, so it probably exaggerates differences between layers. The slab's free faces can set its gap. The melt's height is fixed by an assumed volume for each oxide, which the added thickness mostly repeats.", "note": "This is one small glass. Its step scatters from glass to glass by 0.6 to 1.2 V, depending on the layer, so only the mean of many is a prediction. A state's shares are as the DFT code divides it among the atoms, and another division would give other shares.", "zero_of_the_shifts": "The blank only adds HfO₂ to HfO₂, which should shift nothing, yet its vacuum step lies 0.26 ± 0.05 V from that of the stack with no layer, for an unknown cause. So the zero of these shifts is unsure by about that much, and those from the blank were mostly more negative than the measured ones. This layer's mean shift is negative from the blank and positive from the stack with no layer, so the calculation doesn't show which way it moves a threshold.", "threshold_shift_of_all_cells_V": {"mean": -0.206, "standard_error": 0.065, "cells": 125, "mean_from_the_stack_with_no_layer": 0.062}, "r2SCAN": {"vacuum_step_hafnia_less_silica_eV": -2.343, "slab_gap_eV": 3.735, "highest_filled_state_shares": {"Si": 0.04, "O": 0.95, "Hf": 0.0, "Ga": 0.0, "Sc": 0.01}, "lowest_empty_state_shares": {"Si": 0.0, "O": 0.42, "Hf": 0.56, "Ga": 0.0, "Sc": 0.01}, "threshold_shift_V": 0.835, "largest_force_left_eV_per_angstrom": 0.082, "dopants": {"Ga": {"effective_coordination_number": 4.37, "oxygen_bond_angstrom": 1.881, "share_of_its_oxygens_on_Si": 0.25, "share_of_its_oxygens_on_Hf": 0.62}, "Sc": {"effective_coordination_number": 5.1, "oxygen_bond_angstrom": 2.078, "share_of_its_oxygens_on_Si": 0.54, "share_of_its_oxygens_on_Hf": 0.42}}, "Si_O_Si_bridges": 43, "oxygens_on_one_Si": 11, "O_O_bonds": 0}, "structure_from_the_learned_potentials": {"cell_angstrom": [10.5, 10.5, 29.0], "elements": "Si O O O O O O Si O Si O O Si O Si Si O O O O O O O Si O Si Si Si O Si O O Si O Si O O O Si Si O O O O O O Si Si O O O O O O Si Si O O O O O Si Si O O O O Si O Si O Si O Hf Hf O Hf Hf Hf O O Hf Hf O O Hf Hf O Hf O O O O O O O Hf O Hf Hf O O O Hf O O O O O O Hf O O Hf O O O Hf O O O Hf O O O Hf O Hf O O O O O O O Hf Hf O Hf Hf O O O O Ga O O O Sc Sc Sc Ga Sc O Sc O O Sc O O O O O O", "tags": "00010101010100010110011010101001110000010110100111100011001011001011111012222121222122121121212221111221221122111111122222211221112121211221211111111111111111111111", "positions_angstrom": [[4.192, 7.309, 6.46], [10.113, 2.678, 7.136], [5.676, 0.878, 5.338], [4.121, 5.023, 12.484], [7.445, 2.252, 6.844], [4.102, 0.257, 14.579], [2.158, 2.069, 6.615], [4.992, 8.967, 11.941], [2.629, 6.923, 6.233], [5.081, 0.905, 13.47], [1.363, 6.406, 8.561], [2.292, 5.762, 10.847], [7.486, 5.762, 8.795], [6.693, 7.176, 8.682], [5.198, 10.013, 6.157], [9.062, 0.205, 9.81], [8.448, 8.192, 6.594], [7.576, 5.196, 10.296], [8.342, 6.91, 12.293], [10.499, 6.681, 6.193], [5.989, 3.708, 5.47], [3.743, 3.543, 10.252], [2.116, 8.401, 10.276], [3.377, 1.341, 7.41], [7.881, 4.825, 16.499], [1.363, 6.176, 6.933], [7.796, 1.7, 14.653], [5.959, 2.256, 6.22], [5.034, 0.091, 12.071], [1.162, 3.162, 7.296], [6.44, 9.789, 7.178], [7.783, 1.862, 16.253], [1.503, 6.958, 10.062], [0.119, 10.488, 9.614], [8.837, 1.728, 7.441], [5.156, 6.067, 6.101], [8.263, 9.516, 8.997], [6.666, 4.734, 7.84], [5.213, 7.354, 9.298], [9.954, 6.423, 12.086], [4.788, 8.552, 5.554], [7.321, 3.106, 14.05], [4.791, 5.986, 10.074], [4.737, 2.256, 7.32], [8.724, 0.166, 11.445], [1.644, 3.34, 8.852], [6.424, 5.077, 6.246], [9.643, 0.031, 12.809], [9.11, 1.158, 13.889], [0.684, 10.32, 12.528], [9.222, 7.138, 15.132], [8.926, 6.031, 8.111], [8.643, 1.626, 9.048], [3.774, 10.405, 6.826], [5.87, 3.761, 13.663], [7.874, 5.354, 11.862], [4.245, 7.67, 8.058], [7.83, 5.786, 5.746], [5.127, 8.567, 10.388], [1.404, 4.589, 6.61], [5.982, 3.889, 18.026], [10.382, 8.028, 14.383], [8.938, 6.659, 6.601], [8.978, 0.225, 6.829], [1.073, 8.605, 15.272], [2.813, 1.052, 8.908], [10.469, 6.863, 10.656], [2.552, 2.466, 9.886], [2.023, 1.76, 11.183], [3.733, 5.033, 10.912], [3.711, 8.376, 12.799], [8.029, 9.513, 7.386], [5.138, 4.403, 14.997], [9.511, 1.466, 23.235], [4.264, 9.3, 22.134], [0.765, 7.861, 23.658], [6.012, 1.465, 23.236], [0.85, 2.969, 18.485], [9.511, 6.716, 23.234], [4.216, 9.543, 19.97], [2.513, 8.183, 21.842], [7.761, 9.303, 22.137], [2.513, 6.713, 23.231], [4.22, 4.269, 19.951], [0.759, 5.42, 23.601], [0.762, 4.049, 22.132], [9.396, 5.786, 19.537], [7.757, 5.422, 23.608], [2.477, 0.356, 19.577], [0.716, 9.588, 20.011], [7.764, 2.615, 23.661], [7.354, 9.052, 16.128], [6.013, 2.935, 21.846], [2.455, 9.432, 18.145], [7.764, 7.864, 23.662], [4.262, 7.861, 23.66], [7.761, 4.052, 22.135], [2.407, 6.923, 17.728], [7.931, 8.503, 18.04], [5.961, 0.346, 19.526], [7.806, 9.613, 19.926], [2.513, 2.933, 21.84], [4.26, 2.612, 23.66], [4.152, 8.243, 18.235], [7.758, 0.173, 23.61], [9.5, 0.214, 21.65], [7.802, 4.363, 19.886], [6.303, 6.711, 14.87], [0.765, 2.611, 23.659], [2.508, 0.209, 21.649], [2.492, 5.701, 19.572], [5.976, 9.258, 18.198], [7.583, 6.856, 19.339], [4.244, 2.807, 18.394], [4.272, 8.84, 16.265], [4.204, 6.81, 19.738], [0.667, 5.25, 15.84], [0.763, 9.299, 22.133], [9.511, 8.187, 21.846], [6.008, 0.212, 21.65], [0.759, 0.17, 23.603], [4.262, 4.05, 22.133], [2.509, 5.458, 21.648], [4.275, 1.582, 19.937], [9.529, 7.063, 17.783], [6.013, 6.713, 23.234], [6.006, 5.462, 21.648], [5.952, 5.514, 19.427], [9.74, 1.916, 18.001], [0.431, 7.037, 13.212], [4.263, 0.17, 23.605], [5.311, 1.201, 17.648], [6.014, 8.186, 21.846], [5.392, 6.404, 17.589], [9.5, 5.462, 21.649], [8.007, 3.092, 17.865], [9.485, 0.5, 19.527], [9.512, 2.937, 21.846], [2.513, 1.464, 23.233], [2.473, 5.65, 16.223], [4.262, 5.419, 23.604], [0.742, 6.803, 19.713], [7.596, 1.594, 19.293], [0.916, 4.28, 20.008], [6.175, 5.463, 16.186], [6.535, 0.627, 14.309], [9.752, 4.415, 18.051], [9.58, 9.638, 18.029], [7.511, 8.105, 14.297], [0.732, 8.361, 18.354], [4.774, 6.581, 13.517], [9.485, 5.749, 16.382], [3.008, 8.905, 14.695], [6.557, 4.932, 12.688], [1.639, 10.312, 10.734], [0.778, 1.587, 19.929], [9.308, 9.129, 13.705], [5.66, 10.269, 16.218], [5.008, 2.482, 13.141], [3.288, 6.772, 14.861], [2.674, 4.317, 17.846], [6.137, 8.252, 12.829], [2.467, 1.794, 18.023], [9.421, 4.842, 12.168]]}, "structure_after_r2SCAN": {"cell_angstrom": [10.5, 10.5, 29.0], "elements": "Si O O O O O O Si O Si O O Si O Si Si O O O O O O O Si O Si Si Si O Si O O Si O Si O O O Si Si O O O O O O Si Si O O O O O O Si Si O O O O O Si Si O O O O Si O Si O Si O Hf Hf O Hf Hf Hf O O Hf Hf O O Hf Hf O Hf O O O O O O O Hf O Hf Hf O O O Hf O O O O O O Hf O O Hf O O O Hf O O O Hf O O O Hf O Hf O O O O O O O Hf Hf O Hf Hf O O O O Ga O O O Sc Sc Sc Ga Sc O Sc O O Sc O O O O O O", "tags": "00010101010100010110011010101001110000010110100111100011001011001011111012222121222122121121212221111221221122111111122222211221112121211221211111111111111111111111", "positions_angstrom": [[4.192, 7.309, 6.46], [10.113, 2.678, 7.136], [5.676, 0.878, 5.338], [4.186, 4.843, 12.454], [7.445, 2.252, 6.844], [3.966, 0.234, 14.431], [2.158, 2.069, 6.615], [4.92, 9.047, 11.819], [2.629, 6.923, 6.233], [4.887, 0.943, 13.319], [1.363, 6.406, 8.561], [2.354, 5.772, 10.875], [7.486, 5.762, 8.795], [6.693, 7.176, 8.682], [5.198, 10.013, 6.157], [9.073, 0.202, 9.781], [8.448, 8.192, 6.594], [7.614, 5.178, 10.285], [8.338, 7.013, 12.173], [10.499, 6.681, 6.193], [5.989, 3.708, 5.47], [3.776, 3.531, 10.174], [2.091, 8.399, 10.281], [3.377, 1.341, 7.41], [7.911, 4.741, 16.189], [1.363, 6.176, 6.933], [7.588, 1.808, 14.352], [5.959, 2.256, 6.22], [4.87, 0.163, 11.9], [1.162, 3.162, 7.296], [6.44, 9.789, 7.178], [7.667, 1.903, 15.948], [1.519, 6.943, 10.059], [0.138, 10.514, 9.601], [8.837, 1.728, 7.441], [5.156, 6.067, 6.101], [8.263, 9.516, 8.997], [6.666, 4.734, 7.84], [5.213, 7.354, 9.298], [9.946, 6.469, 12.066], [4.788, 8.552, 5.554], [6.955, 3.155, 13.756], [4.833, 6.014, 10.154], [4.737, 2.256, 7.32], [8.714, 0.124, 11.392], [1.644, 3.34, 8.852], [6.424, 5.077, 6.246], [9.614, 0.098, 12.757], [8.972, 1.302, 13.678], [0.672, 10.4, 12.537], [9.188, 7.081, 14.929], [8.926, 6.031, 8.111], [8.643, 1.626, 9.048], [3.774, 10.405, 6.826], [5.472, 3.899, 13.36], [7.844, 5.428, 11.85], [4.245, 7.67, 8.058], [7.83, 5.786, 5.746], [5.111, 8.625, 10.292], [1.404, 4.589, 6.61], [5.982, 3.827, 17.687], [10.343, 8.077, 14.335], [8.938, 6.659, 6.601], [8.978, 0.225, 6.829], [0.987, 8.579, 15.331], [2.813, 1.052, 8.908], [10.488, 6.782, 10.621], [2.555, 2.456, 9.865], [2.046, 1.782, 11.183], [3.758, 4.99, 10.86], [3.656, 8.425, 12.658], [8.029, 9.513, 7.386], [4.884, 4.503, 14.854], [9.536, 1.34, 22.888], [4.289, 9.173, 21.787], [0.79, 7.734, 23.312], [6.037, 1.338, 22.889], [0.874, 2.83, 18.145], [9.536, 6.589, 22.887], [4.23, 9.416, 19.641], [2.538, 8.057, 21.495], [7.786, 9.176, 21.791], [2.538, 6.586, 22.884], [4.256, 4.142, 19.625], [0.784, 5.294, 23.254], [0.788, 3.923, 21.786], [9.47, 5.664, 19.202], [7.782, 5.296, 23.261], [2.495, 0.209, 19.226], [0.745, 9.456, 19.643], [7.788, 2.488, 23.314], [7.376, 9.034, 15.863], [6.038, 2.809, 21.499], [2.502, 9.291, 17.789], [7.789, 7.737, 23.315], [4.287, 7.734, 23.313], [7.786, 3.926, 21.789], [2.552, 6.734, 17.351], [7.934, 8.364, 17.745], [5.979, 0.251, 19.2], [7.834, 9.484, 19.598], [2.538, 2.806, 21.494], [4.285, 2.485, 23.313], [4.206, 8.103, 17.922], [7.783, 0.047, 23.263], [9.526, 0.087, 21.304], [7.844, 4.228, 19.539], [6.273, 6.73, 14.698], [0.79, 2.485, 23.312], [2.533, 0.082, 21.302], [2.532, 5.567, 19.202], [5.996, 9.168, 17.899], [7.65, 6.734, 19.093], [4.255, 2.693, 18.081], [4.337, 8.717, 15.953], [4.232, 6.677, 19.436], [0.753, 5.166, 15.53], [0.788, 9.173, 21.786], [9.536, 8.061, 21.499], [6.033, 0.086, 21.303], [0.784, 0.044, 23.256], [4.287, 3.924, 21.786], [2.534, 5.332, 21.302], [4.292, 1.465, 19.624], [9.543, 6.932, 17.473], [6.038, 6.586, 22.888], [6.032, 5.335, 21.301], [5.999, 5.416, 19.124], [9.743, 1.798, 17.661], [0.447, 7.176, 13.118], [4.288, 0.043, 23.259], [5.332, 1.111, 17.347], [6.038, 8.059, 21.5], [5.563, 6.409, 17.342], [9.525, 5.336, 21.302], [8.028, 3.013, 17.577], [9.509, 0.366, 19.173], [9.537, 2.81, 21.499], [2.538, 1.337, 22.886], [2.6, 5.444, 15.824], [4.287, 5.292, 23.258], [0.807, 6.687, 19.312], [7.621, 1.469, 18.975], [0.919, 4.158, 19.666], [6.207, 5.374, 15.927], [6.39, 0.661, 14.051], [9.801, 4.296, 17.696], [9.584, 9.501, 17.69], [7.518, 8.091, 14.074], [0.767, 8.239, 17.902], [4.784, 6.689, 13.369], [9.55, 5.612, 16.074], [2.92, 8.902, 14.566], [6.471, 5.127, 12.62], [1.641, 10.326, 10.74], [0.794, 1.46, 19.585], [9.305, 9.221, 13.696], [5.671, 10.193, 15.936], [4.667, 2.5, 13.054], [3.191, 6.801, 14.571], [2.686, 4.157, 17.528], [6.078, 8.359, 12.714], [2.496, 1.647, 17.699], [9.368, 4.92, 12.273]]}, "run_times": ["melt and quench of 2 cells with the learned potential PET-MAD, 64 runs (164 atoms): 4,152 to 5,146 s each on 4 vCPUs (AMD EPYC).", "r²SCAN relaxation, 127 runs (164 atoms): 97 to 1,127 s each on 16 vCPUs (AMD EPYC, Intel Xeon).", "HSE06 single point, 4 runs (164 atoms): 407 to 981 s each on 16 vCPUs (AMD EPYC, Intel Xeon)."]}